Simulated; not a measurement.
{"formula": "BiRhS2", "space_group": "P3m1", "property": "optical response and colour of a metal", "method": {"name": "r²SCAN+rVV10", "program": "dft", "known_error": "In our tests on 21 metals, its reflectance near 633 nm missed the measured one by 4 percentage points in the median, but by 19 to 28 in copper, TiN and AuAl₂, and in an earlier test by 38 in VN."}, "notes": ["The spectrum is that of independent particles, without local fields or spin–orbit coupling. The free electrons' damping isn't calculated, but taken as 0.1 eV. The transitions between bands are smeared by 0.1 eV, and their lifetimes, which would smooth peaks and dips, are left out.", "A reflectance is a flat surface's at normal incidence, and the colour is that of its mirror reflection in daylight. They and ε are means over polarisations. The film is free-standing and has that mean ε, and the sunlight is AM1.5G. The sphere is far smaller than the wavelength, and a value for a range is a mean over photon energy. The dip is the lowest clear local minimum from 390 to 750 nm, and its place is only rough.", "Local fields would change ε most for light polarised perpendicular to its layers.", "The lowest plasmon is taken as the first energy at which ε₁ rises through zero with an ε₂ under 2, or under 5 if that zero is sharp. The strongest peak of energy loss can lie far higher."], "structure": {"cell": {"a": 3.509, "c": 7.839}, "sites": [["Bi", "1a", 0, 0, 0], ["Rh", "1b", "1/3", "2/3", 0.4896], ["S", "1a", 0, 0, 0.3393], ["S", "1c", "2/3", "1/3", 0.65]], "relaxed_in": "r²SCAN+rVV10", "starting_structure": "a calculated one from the Alexandria database"}, "values": {"unscreened_plasma_energy_of_free_electrons_eV": 4.44, "least_unscreened_plasma_energy_over_polarisations_eV": 1.26, "polarisation_of_plasmon_and_onset": "across c", "lowest_plasmon_eV": 6.59, "interband_onset_eV": 0.52, "reflectance_percent": {"450 nm": 46, "550 nm": 49, "633 nm": 48, "650 nm": 49}, "permittivity_at_633_nm": {"ε1": 2.6, "ε2": 16}, "dip_in_reflectance": {"wavelength_nm": 510, "reflectance_percent": 46}, "interband_ε2": {"0.5 eV": 1.0, "0.75 eV": 6.2, "1 eV": 14, "1.25 eV": 31, "1.5 eV": 24, "2 eV": 16, "3 eV": 15, "5 eV": 6.2}, "colour_CIELAB": {"L*": 75, "a*": 1, "b*": 1, "C*": 1}, "sunlight_absorbed_by_an_opaque_piece_percent": 47, "daylight_through_a_10_nm_film_percent": 28, "width_of_hyperbolic_range_eV": 0.48, "absorption_of_a_small_sphere_in_water_um2_per_um3": {"400 to 700 nm": 14, "700 to 1350 nm": 5.0}, "mean_interband_ε2_from_800_to_2500_nm": 17}, "ground_state": {"method": "r²SCAN+rVV10", "program": "dft", "energy_above_hull_meV_per_atom": 83, "magnetic_order": "none"}, "notes_on_the_results": {"notes": ["The free electrons' plasma energy is 4.44 eV (5.4 across c and 1.3 along c). The plasmon is given for light polarised across c, where the crystal conducts best. That polarisation's ε₁ first rises through zero at 0.90 eV, but with an ε₂ of 14 that is too damped to count as a plasmon. The lowest zero that is sharp, or has little loss, is the plasmon at 6.59 eV. By axis, the lowest plasmons are: 6.59 eV (a zero at 0.90 eV is too damped) across c and none under 8 eV (a zero at 0.24 eV is too damped) along c.", "Up to 8 eV, the mean ε₂ of the transitions between bands has a local peak of 31 at 1.3 eV. For light polarised across c, the ε₂ of the transitions between bands first reaches 1 at 0.52 eV. A clear window, in which it stays under 1 just above the plasmon, is looked for only where the plasmon lies under 5 eV.", "At 633 nm, depending on the polarisation, it reflects 50% across c and 44% along c, a contrast of 6 points.", "The absorption of a small sphere of it in water has no strong, clear peak between 0.5 and 5 eV, but rises to 84 μm² per μm³ by 5 eV. The sphere's plasmon needs ε₁ near −3.5 and a small ε₂.", "From 0.3 eV, the lowest energy that is looked at, to 0.78 eV the crystal is hyperbolic: ε₁ is negative for one polarisation and positive for another, and in both larger in size than ε₂. The loss matters least at 0.48 eV, where ε is −91 + 25i across c and 21 + 2.4i along c. Its upper end is set by the negative ε₁, and just beyond it ε is −12 + 13i across c."]}, "run_times": {"this_property": ["r²SCAN+rVV10 single point with independent-particle optics (4 atoms, 864 k-points, 53 bands, k·p interpolation between the k-points): 55 s on 4 vCPUs (Intel Xeon)."]}}